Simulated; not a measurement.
{"formula": "Ca3AgZn3", "space_group": "C2/m", "property": "electric field gradients and quadrupole couplings", "method": {"name": "r²SCAN", "program": "dft", "known_error": "In our tests on 74 crystals, 83 quadrupole couplings of various elements lay typically 10% from the measured ones, and within 25% four times in five, though small ones can be far off."}, "notes": ["The gradients are for atoms at rest. Vzz is the tensor's principal value of largest size. A coupling is the size of eQVzz/h, for the isotope's tabulated quadrupole moment Q (Stone, IAEA, INDC(NDS)-0833, 2021). A site's number counts its element's sites in the structure's order."], "caution": "Some of these results are doubtful; see the notes after them.", "values": {"sites": {"Ca1": {"Vzz_1e21_V_per_m2": 1.13, "asymmetry": 0.1, "isotope": "43Ca", "quadrupole_coupling_size_MHz": 1.12, "highest_NQR_line_MHz": 0.239}, "Ca2": {"Vzz_1e21_V_per_m2": 0.59, "asymmetry": 0.13, "isotope": "43Ca", "quadrupole_coupling_size_MHz": 0.583, "highest_NQR_line_MHz": 0.125}, "Ca3": {"Vzz_1e21_V_per_m2": 0.81, "asymmetry": 0.47, "isotope": "43Ca", "quadrupole_coupling_size_MHz": 0.794, "highest_NQR_line_MHz": 0.166}, "Ag": {"Vzz_1e21_V_per_m2": 2.68, "asymmetry": 0.94}, "Zn1": {"Vzz_1e21_V_per_m2": 3.07, "asymmetry": 0.46, "Vzz_axis": "at 88° to its shortest bond (to Zn)", "isotope": "67Zn", "quadrupole_coupling_size_MHz": 9.05, "highest_NQR_line_MHz": 2.62}, "Zn2": {"Vzz_1e21_V_per_m2": -4.0, "asymmetry": 0.6, "Vzz_axis": "at 37° to its shortest bond (to Zn)", "isotope": "67Zn", "quadrupole_coupling_size_MHz": 11.8, "highest_NQR_line_MHz": 3.33}, "Zn3": {"Vzz_1e21_V_per_m2": -3.52, "asymmetry": 0.55, "Vzz_axis": "at 27° to its shortest bond (to Zn)", "isotope": "67Zn", "quadrupole_coupling_size_MHz": 10.4, "highest_NQR_line_MHz": 2.96}}}, "structure": {"cell": {"a": 10.956, "b": 4.405, "c": 14.998, "beta": 109.3}, "sites": [["Ca", "4i", 0.0351, 0, 0.3842], ["Ca", "4i", 0.1087, 0, 0.9225], ["Ca", "4i", 0.2519, 0, 0.2328], ["Ag", "4i", 0.256, 0, 0.6032], ["Zn", "4i", 0.3741, 0, 0.4599], ["Zn", "4i", 0.4038, 0, 0.9227], ["Zn", "4i", 0.4532, 0, 0.7682]], "relaxed_in": "r²SCAN", "starting_structure": "a calculated one from the Alexandria database"}, "ground_state": {"method": "r²SCAN", "program": "dft", "energy_above_hull_meV_per_atom": 31, "magnetic_order": "none"}, "notes_on_the_results": {"notes": ["At Zn1, a coarser mesh of k-points changes the gradient by 7%.", "At Ca1, Ca2, Ca3 and Ag, a coarser mesh of k-points may change the gradient by up to a quarter, or by 0.04 × 10²¹ V/m² where it is small.", "Where the asymmetry is near 1, Vzz's sign and axis say little."]}, "run_times": {"this_property": ["r²SCAN single point with electric field gradients, 2 runs (14 atoms): 19 s (288 k-points) and 41 s (720 k-points) on 16 vCPUs (AMD EPYC)."]}}